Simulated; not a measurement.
{"series": "Hf adatoms on faces of Ag", "what_changes": "the face", "about": "These values are gathered from the members' own records, and the series may have further members that aren't given here. A pair of members is compared in the methods that have both. The methods disagree on it if two put it in opposite orders, each by more than any stated margin, and it's otherwise too close to tell if one is within that margin. Signs are counted likewise. A percentage is null where the mean size is within the margin. Agreement between methods doesn't show that they're right.", "quantities": [{"quantity": "barrier for hopping, in the easiest direction, in eV", "methods_and_checks": ["Plane-wave PAW in the DFT code. Sites and paths were searched on a learned potential that was corrected to each member's first method, and were converged in every semilocal one, while any hybrid's values are single points. A barrier for hopping is the highest saddle on the lowest route that was found from the adatom's lowest site to a copy of it, less that site's energy. On flat faces, mostly of metals, r²SCAN+rVV10's barriers have a median error of 26% against 87 measurements, which misses our mark of 20%."], "members": [{"member": "Ag(100)", "r²SCAN+rVV10": 0.732, "PBEsol": 0.775, "RPBE": 0.639}, {"member": "Ag(111)", "note": "Its own record lists a doubt.", "r²SCAN+rVV10": 0.011, "PBEsol": 0.041, "RPBE": 0.031}], "agreement": {"margin": 0.02, "all methods": {"on_each_member's_sign": {"agree": 1, "disagree": 0, "too_close_to_tell": 1}, "on_each_pair's_order": {"agree": 1, "disagree": 0}}, "PBEsol against r²SCAN+rVV10": {"on_each_member's_sign": {"agree": 1, "disagree": 0, "too_close_to_tell": 1}, "on_each_pair's_order": {"agree": 1, "disagree": 0}, "mean_difference": 0.0365, "mean_absolute_difference_as_percent_of_the_mean_size": 9.8, "mean_absolute_difference_in_changes_between_members_as_percent_of_their_mean_size": 1.8}, "RPBE against r²SCAN+rVV10": {"on_each_member's_sign": {"agree": 1, "disagree": 0, "too_close_to_tell": 1}, "on_each_pair's_order": {"agree": 1, "disagree": 0}, "mean_difference": -0.0365, "mean_absolute_difference_as_percent_of_the_mean_size": 15.2, "mean_absolute_difference_in_changes_between_members_as_percent_of_their_mean_size": 15.7}}}, {"quantity": "adsorption energy, in eV", "methods_and_checks": ["Plane-wave PAW in the DFT code. Sites and paths were searched on a learned potential that was corrected to each member's first method, and were converged in every semilocal one, while any hybrid's values are single points. An adsorption energy is from the clean slab and the free atom, and is negative where the atom binds. Against 26 measured adsorption energies of metal atoms, nearly all on metals, r²SCAN+rVV10's median error is 26% (0.53 eV; always guessing the measured median gives 15%), and it binds too strongly in 21. That misses our mark of 10%."], "members": [{"member": "Ag(100)", "r²SCAN+rVV10": -3.534, "PBEsol": -4.169, "RPBE": -2.835}, {"member": "Ag(111)", "note": "Its own record lists a doubt.", "r²SCAN+rVV10": -3.046, "PBEsol": -3.616, "RPBE": -2.313}], "agreement": {"margin": 0.02, "all methods": {"on_each_member's_sign": {"agree": 2, "disagree": 0}, "on_each_pair's_order": {"agree": 1, "disagree": 0}}, "PBEsol against r²SCAN+rVV10": {"on_each_member's_sign": {"agree": 2, "disagree": 0}, "on_each_pair's_order": {"agree": 1, "disagree": 0}, "mean_difference": -0.603, "mean_absolute_difference_as_percent_of_the_mean_size": 18.3, "mean_absolute_difference_in_changes_between_members_as_percent_of_their_mean_size": 13.3}, "RPBE against r²SCAN+rVV10": {"on_each_member's_sign": {"agree": 2, "disagree": 0}, "on_each_pair's_order": {"agree": 1, "disagree": 0}, "mean_difference": 0.716, "mean_absolute_difference_as_percent_of_the_mean_size": 21.8, "mean_absolute_difference_in_changes_between_members_as_percent_of_their_mean_size": 7.0}}}]}